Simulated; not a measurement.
{"formula": "Co2FeGe", "space_group": "Fm-3m", "property": "relaxed structure and ground state", "method": {"name": "revPBE", "program": "dft", "in_general": "The crystal is relaxed with density functional theory in a plane-wave PAW code, using revPBE, a GGA functional, with spin. DFT starts from a learned potential's guess (PET-MAD or PET-OMat) where that lies near the starting structure, and from the starting structure too where the guess goes far. A few collinear magnetic orders are tried wherever a moment survives, and the relaxation keeps the starting symmetry unless such an order lowers it. All this is at 0 K, for perfectly ordered crystals, without zero-point energy, spin–orbit coupling, a Hubbard U or long-range dispersion forces."}, "structure": {"cell": {"a": 5.778}, "sites": [["Co", "8c", 0.25, 0.25, 0.25], ["Fe", "4a", 0, 0, 0], ["Ge", "4b", 0.5, 0.5, 0.5]], "relaxed_in": "revPBE", "starting_structure": "a calculated one from the Materials Project", "before_relaxation": {"space_group": "Fm-3m", "cell": {"a": 5.703}, "sites": [["Co", "8c", 0.25, 0.25, 0.25], ["Fe", "4a", 0, 0, 0], ["Ge", "4b", 0.5, 0.5, 0.5]]}}, "values": {"volume_Å3_per_atom": 12.06, "density_g_per_cm3": 8.48, "formation_energy_eV_per_atom": -0.152, "band_gap_eV": 0.0, "magnetic_order": "ferromagnetic", "net_spin_moment_μB_per_formula_unit": 5.75, "largest_atomic_spin_moment_μB": 2.93}, "notes_on_the_results": {"notes": ["Relaxed Co₂FeGe: space group Fm-3m, 4 atoms in the primitive cell, 12.06 Å³ per atom, 8.48 g/cm³", "Neighbours: Co has 4 Ge at 2.50 Å, 4 Fe at 2.50 Å and 6 Co at 2.89 Å. Fe has 8 Co at 2.50 Å and 6 Ge at 2.89 Å. Ge has 8 Co at 2.50 Å and 6 Fe at 2.89 Å.", "Formation energy: −0.152 eV per atom, from ferromagnetic hcp Co (space group P6_3/mmc), ferromagnetic bcc Fe (space group Im-3m) and Ge (space group Fd-3m).", "Magnetism: ferromagnetic, with a net moment of 5.75 μB per formula unit (μ₀M = 1.390 T). The moments within atomic spheres, whose radii are about 0.4 of each atom's shortest bond and so grow with it, are Co 1.44, Fe 2.93 μB.", "This is the lowest state found from nine collinear starts. On the structure relaxed from parallel spins, rougher runs with fewer k-points give the states these energies in meV per Co or Fe atom, by the share of pairs that are opposed: parallel, 0; 1/4 of Co–Fe at 2.50 Å and 1/3 of Co–Co at 2.89 Å (1.1 μB on Co), +89; 1/4 of Co–Fe at 2.50 Å and half of Co–Co at 2.89 Å (1.1 μB on Co), +104. With each relaxed and with the full k-points, the best other state of short period lies 95 meV per Co or Fe atom higher. An order that turns over less often, as with two layers up and two down, or unevenly, as with one spin in four, lies closer to parallel spins, at +76 meV per Co or Fe atom with the full k-points, but isn't counted as the best other state. The list leaves out further states, from +149 up.", "Band gap (revPBE): none, so it is a metal. The density of states at the Fermi level, averaged over about 0.1 eV, is 0.56 per eV per atom. Its spin polarisation is 34%, in favour of the minority spin."]}, "run_times": {"this_calculation": ["revPBE single point, 10 runs: from 3 s (4 atoms, 6×6×6 k-mesh, spin-polarised) to 18 s (16 atoms, 216 k-points, spin-polarised, light settings) on 4 vCPUs, summing to 71 s.", "revPBE single point (16 atoms, 480 k-points, spin-polarised): 9 s on 16 vCPUs (AMD EPYC).", "revPBE relaxation, 2 runs (4 atoms, spin-polarised, 5 steps): 5 s (9×9×9 k-mesh) and 12 s (16×16×16 k-mesh) on 4 vCPUs (AMD EPYC).", "revPBE relaxation, 4 runs (spin-polarised, 7 steps): from 5 s (8 atoms, 500 k-points) to 10 s (8 atoms, 392 k-points) on 16 vCPUs, summing to 31 s.", "revPBE single point, 3 runs (spin-polarised, light settings): from 4 s (4 atoms, 9×9×9 k-mesh) to 8 s (8 atoms, 432 k-points) on 4 vCPUs (AMD EPYC), summing to 18 s.", "revPBE single point with band energies (4 atoms, 16×16×16 k-mesh, bands at 145 k-points, spin-polarised): 7 s on 4 vCPUs (AMD EPYC).", "Together these used 18 vCPU-minutes."]}}